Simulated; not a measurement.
{"material": "amorphous SiO₂/largely crystalline HfO₂ with an oxide layer of 75% Ti and 25% Li", "family": "dipole layers between amorphous silica and largely crystalline hafnia", "design": {"dopant": "Li", "codopant": "Ti", "share": 75}, "added_cations_1e14_per_cm2": {"Li": 1.81, "Ti": 5.44}, "method": "Learned potentials made this structure. NEP89 quenched the two films, and PET-MAD relaxed them, and then, with every mass set to 25 u, melted the middle of the stack at 5000 K, held it at 3200 K for 4.5 ps, cooled it to 1400 K in 9 ps and then to 100 K, and relaxed it. r²SCAN at 500 eV (PAW, Γ point, dipole correction) then relaxed it for up to 12 steps, towards 0.12 eV/Å. Atoms tagged 0 stayed where the potentials put them, and those tagged 2 moved as one body. The undoped stacks' and crystalline oxides' values were calculated beforehand in the DFT code, with the same PAW files. A threshold shift is the vacuum step of a blank, which is the same stack with a layer of HfO₂, less this stack's.", "check_against_measurements": "This method missed its check: for six elements, differences between mean shifts were 0.32 V off, where 0.25 was allowed and predicting no change gives 0.44. That supports a large change's direction, and not its size. The other quantities are unchecked. No measured shift was compared for Li. Measured with Ti alone, in other stacks: about +0.25 V for 1 nm of its oxide (Maeng et al., Applied Physics Letters 96, 082905, 2010).", "limits": "There is no silicon channel, gate metal or fixed charge, and the layer was put at the interface by hand. The potentials have no explicit long-range electrostatics. PET-MAD's energies favour large dipoles more than r²SCAN's do, so it probably exaggerates differences between layers. The slab's free faces can set its gap. The melt's height is fixed by an assumed volume for each oxide, which the added thickness mostly repeats.", "note": "This is one small glass. Its step scatters from glass to glass by 0.6 to 1.2 V, depending on the layer, so only the mean of many is a prediction. A state's shares are as the DFT code divides it among the atoms, and another division would give other shares.", "zero_of_the_shifts": "The blank only adds HfO₂ to HfO₂, which should shift nothing, yet its vacuum step lies 0.26 ± 0.05 V from that of the stack with no layer, for an unknown cause. So the zero of these shifts is unsure by about that much, and those from the blank were mostly more negative than the measured ones.", "threshold_shift_of_all_cells_V": {"mean": -0.454, "standard_error": 0.077, "cells": 128, "mean_from_the_stack_with_no_layer": -0.189}, "r2SCAN": {"vacuum_step_hafnia_less_silica_eV": -0.521, "slab_gap_eV": 2.699, "highest_filled_state_shares": {"Si": 0.0, "O": 0.95, "Hf": 0.05, "Ti": 0.0, "Li": 0.0}, "lowest_empty_state_shares": {"Si": 0.01, "O": 0.21, "Hf": 0.0, "Ti": 0.77, "Li": 0.0}, "threshold_shift_V": -1.258, "largest_force_left_eV_per_angstrom": 0.117, "dopants": {"Li": {"effective_coordination_number": 2.63, "oxygen_bond_angstrom": 1.984, "share_of_its_oxygens_on_Si": 0.43, "share_of_its_oxygens_on_Hf": 0.57}, "Ti": {"effective_coordination_number": 3.75, "oxygen_bond_angstrom": 1.827, "share_of_its_oxygens_on_Si": 0.56, "share_of_its_oxygens_on_Hf": 0.22}}, "Si_O_Si_bridges": 41, "oxygens_on_one_Si": 14, "O_O_bonds": 0}, "structure_from_the_learned_potentials": {"cell_angstrom": [10.5, 10.5, 29.0], "elements": "Si O O Si O O O O O O O O O O Si O O O O Si O Si O Si O O O Si O O Si O Si Si O O O O O Si O O Si Si Si Si Si O O O O O O Si Si O O O Si Si Si Si O O O O O O Si Si O O O O O Hf O O Hf Hf O O O Hf Hf O Hf O Hf O O Hf O O O O O O O O O O Hf Hf O Hf O Hf Hf Hf O O Hf O O O O O O O O Hf O O O O O O Hf O O Hf O Hf Hf O Hf O Hf Hf Hf O O O O Ti Ti O O O O O Ti O O Ti O Li O O Ti O Li O Ti", "tags": "011000001100101101111111010100100110011011101011111001101100001100000110122221121212221222111222221221211121111121112211121121211222111122212122111111111111111111111", "positions_angstrom": [[5.218, 5.362, 8.206], [1.094, 5.677, 11.992], [9.444, 5.974, 10.433], [4.324, 3.213, 6.318], [1.137, 1.319, 6.133], [6.629, 0.207, 6.336], [0.399, 10.289, 8.288], [4.559, 6.758, 7.648], [3.271, 3.433, 10.195], [0.148, 3.056, 12.266], [2.836, 3.386, 5.676], [2.194, 7.564, 6.863], [0.667, 8.001, 10.263], [7.838, 1.337, 8.453], [1.79, 3.178, 9.554], [0.708, 4.392, 9.661], [4.456, 1.588, 6.446], [9.109, 9.535, 9.928], [5.616, 8.797, 13.263], [0.753, 1.644, 11.736], [5.194, 5.305, 9.8], [4.486, 9.743, 9.684], [3.58, 10.479, 10.795], [4.815, 3.895, 10.56], [0.028, 6.51, 5.715], [1.081, 1.866, 10.176], [10.154, 7.907, 7.868], [0.116, 6.81, 11.254], [5.563, 3.87, 5.441], [4.366, 4.037, 7.74], [2.017, 3.062, 15.383], [4.326, 9.26, 6.495], [7.028, 4.199, 6.143], [9.663, 4.776, 9.317], [7.276, 4.667, 13.303], [3.38, 8.829, 8.859], [7.637, 2.713, 6.352], [5.661, 8.948, 10.534], [4.852, 1.21, 12.654], [1.472, 2.885, 6.412], [1.837, 3.995, 14.011], [7.758, 9.656, 12.119], [6.498, 8.633, 11.914], [0.607, 7.782, 6.545], [0.66, 4.429, 12.998], [0.201, 0.11, 6.666], [8.793, 10.499, 11.208], [4.802, 4.328, 12.116], [5.354, 3.304, 14.609], [10.207, 0.407, 11.932], [3.076, 9.83, 13.475], [1.792, 2.91, 8.004], [9.182, 0.542, 6.355], [8.343, 7.487, 16.096], [7.554, 2.344, 9.721], [9.522, 5.233, 7.765], [6.017, 2.852, 10.068], [7.1, 7.115, 11.977], [10.381, 8.952, 9.101], [7.81, 1.194, 6.851], [5.103, 0.162, 6.888], [3.623, 8.076, 7.434], [8.546, 3.635, 9.603], [8.052, 1.409, 10.932], [5.194, 0.178, 8.495], [0.514, 9.245, 5.831], [6.644, 5.122, 7.438], [0.252, 3.848, 5.939], [9.777, 5.136, 6.177], [3.459, 0.449, 12.356], [9.842, 7.41, 12.567], [8.309, 4.967, 5.456], [5.526, 2.267, 17.814], [5.433, 8.517, 21.734], [5.434, 5.798, 21.549], [1.936, 7.053, 23.131], [1.935, 5.799, 21.549], [7.695, 3.752, 16.01], [8.864, 6.034, 19.441], [5.431, 1.797, 23.123], [5.468, 9.977, 18.022], [3.681, 0.504, 23.487], [3.665, 9.895, 19.887], [7.182, 9.635, 22.02], [0.183, 4.39, 22.037], [1.93, 3.272, 21.741], [3.725, 8.62, 18.191], [7.179, 2.944, 23.557], [8.93, 1.797, 23.125], [8.932, 3.276, 21.744], [2.029, 7.495, 17.758], [3.905, 3.597, 18.04], [3.496, 1.932, 19.225], [7.182, 8.199, 23.553], [1.926, 0.549, 21.536], [8.936, 5.803, 21.556], [8.929, 0.55, 21.536], [1.934, 8.519, 21.733], [0.112, 4.76, 19.941], [0.18, 2.944, 23.559], [5.431, 0.546, 21.535], [5.54, 4.781, 17.897], [3.682, 4.387, 22.03], [1.943, 0.654, 19.48], [0.572, 3.108, 16.148], [5.411, 6.066, 19.46], [3.684, 8.201, 23.552], [1.829, 6.077, 19.376], [7.231, 3.4, 18.139], [0.065, 3.46, 18.081], [7.161, 7.246, 19.841], [3.793, 4.665, 19.871], [5.433, 7.051, 23.132], [7.126, 8.633, 16.017], [2.087, 10.094, 17.762], [5.801, 0.316, 15.2], [7.179, 0.503, 23.492], [3.686, 5.756, 23.504], [7.212, 1.926, 19.642], [10.485, 7.221, 19.075], [7.822, 1.9, 13.988], [3.683, 9.636, 22.016], [7.176, 4.647, 19.867], [3.93, 8.853, 15.949], [7.184, 5.756, 23.51], [5.218, 6.501, 14.641], [8.934, 8.522, 21.742], [0.371, 1.919, 19.348], [8.949, 0.717, 19.338], [5.433, 3.271, 21.738], [0.191, 5.756, 23.513], [1.929, 1.797, 23.124], [2.452, 1.491, 15.192], [5.429, 0.913, 19.384], [7.031, 8.642, 18.362], [8.983, 4.639, 18.005], [0.184, 9.637, 22.018], [0.178, 0.502, 23.493], [8.936, 7.054, 23.138], [0.406, 8.756, 17.667], [7.182, 4.39, 22.035], [8.066, 6.932, 17.573], [3.68, 2.945, 23.553], [0.187, 8.2, 23.552], [9.885, 7.877, 16.063], [8.366, 3.552, 14.475], [5.418, 8.29, 15.003], [8.878, 2.08, 17.815], [1.885, 4.488, 18.175], [3.245, 3.69, 16.189], [7.214, 9.96, 19.914], [8.864, 9.719, 17.893], [2.619, 10.173, 15.246], [0.236, 9.876, 19.746], [1.066, 9.475, 15.523], [8.36, 6.289, 13.017], [8.055, 6.761, 14.677], [7.485, 0.093, 16.053], [5.379, 7.472, 17.916], [2.167, 1.427, 12.439], [5.445, 4.823, 13.748], [3.614, 7.171, 19.667], [0.13, 8.327, 14.363], [9.759, 4.862, 13.738], [5.944, 1.585, 14.081]]}, "structure_after_r2SCAN": {"cell_angstrom": [10.5, 10.5, 29.0], "elements": "Si O O Si O O O O O O O O O O Si O O O O Si O Si O Si O O O Si O O Si O Si Si O O O O O Si O O Si Si Si Si Si O O O O O O Si Si O O O Si Si Si Si O O O O O O Si Si O O O O O Hf O O Hf Hf O O O Hf Hf O Hf O Hf O O Hf O O O O O O O O O O Hf Hf O Hf O Hf Hf Hf O O Hf O O O O O O O O Hf O O O O O O Hf O O Hf O Hf Hf O Hf O Hf Hf Hf O O O O Ti Ti O O O O O Ti O O Ti O Li O O Ti O Li O Ti", "tags": "011000001100101101111111010100100110011011101011111001101100001100000110122221121212221222111222221221211121111121112211121121211222111122212122111111111111111111111", "positions_angstrom": [[5.218, 5.362, 8.206], [1.065, 5.756, 11.9], [9.405, 6.03, 10.386], [4.324, 3.213, 6.318], [1.137, 1.319, 6.133], [6.629, 0.207, 6.336], [0.399, 10.289, 8.288], [4.559, 6.758, 7.648], [3.24, 3.441, 10.179], [0.051, 3.128, 12.249], [2.836, 3.386, 5.676], [2.194, 7.564, 6.863], [0.692, 8.036, 10.232], [7.838, 1.337, 8.453], [1.754, 3.203, 9.547], [0.694, 4.437, 9.639], [4.456, 1.588, 6.446], [9.11, 9.541, 9.937], [5.54, 8.924, 13.259], [0.677, 1.72, 11.714], [5.188, 5.309, 9.793], [4.449, 9.782, 9.681], [3.515, 10.545, 10.745], [4.786, 3.899, 10.543], [0.028, 6.51, 5.715], [0.959, 1.926, 10.142], [10.154, 7.907, 7.868], [0.076, 6.875, 11.207], [5.563, 3.87, 5.441], [4.366, 4.037, 7.74], [1.993, 3.283, 15.25], [4.326, 9.26, 6.495], [7.028, 4.199, 6.143], [9.64, 4.795, 9.317], [7.269, 4.747, 13.161], [3.38, 8.829, 8.859], [7.637, 2.713, 6.352], [5.62, 9.021, 10.544], [4.788, 1.347, 12.56], [1.472, 2.885, 6.412], [1.837, 4.155, 13.854], [7.731, 9.69, 12.124], [6.434, 8.714, 11.929], [0.607, 7.782, 6.545], [0.608, 4.53, 12.904], [0.201, 0.11, 6.666], [8.77, 10.515, 11.206], [4.767, 4.365, 12.084], [5.319, 3.483, 14.557], [10.172, 0.453, 11.94], [2.99, 9.978, 13.41], [1.792, 2.91, 8.004], [9.182, 0.542, 6.355], [8.31, 7.735, 15.925], [7.536, 2.357, 9.712], [9.522, 5.233, 7.765], [5.999, 2.864, 10.047], [6.995, 7.184, 11.953], [10.381, 8.952, 9.101], [7.81, 1.194, 6.851], [5.103, 0.162, 6.888], [3.623, 8.076, 7.434], [8.53, 3.649, 9.6], [8.021, 1.419, 10.923], [5.194, 0.178, 8.495], [0.514, 9.245, 5.831], [6.644, 5.122, 7.438], [0.252, 3.848, 5.939], [9.777, 5.136, 6.177], [3.4, 0.571, 12.292], [9.79, 7.515, 12.484], [8.309, 4.967, 5.456], [5.503, 2.66, 17.64], [5.41, 8.962, 21.519], [5.411, 6.243, 21.334], [1.914, 7.498, 22.916], [1.912, 6.244, 21.334], [7.643, 4.056, 15.837], [8.835, 6.434, 19.238], [5.408, 2.242, 22.908], [5.438, 10.351, 17.835], [3.658, 0.949, 23.272], [3.632, 10.312, 19.68], [7.159, 10.08, 21.805], [0.16, 4.835, 21.822], [1.908, 3.717, 21.526], [3.704, 9.004, 18.008], [7.157, 3.389, 23.342], [8.907, 2.242, 22.91], [8.91, 3.72, 21.529], [1.985, 7.901, 17.586], [3.881, 3.989, 17.868], [3.465, 2.339, 19.037], [7.159, 8.644, 23.338], [1.904, 0.994, 21.321], [8.914, 6.248, 21.341], [8.907, 0.995, 21.322], [1.912, 8.964, 21.518], [0.1, 5.178, 19.724], [0.158, 3.389, 23.344], [5.408, 0.991, 21.32], [5.515, 5.169, 17.688], [3.66, 4.832, 21.815], [1.93, 1.05, 19.258], [0.55, 3.364, 15.997], [5.403, 6.472, 19.24], [3.662, 8.646, 23.337], [1.806, 6.488, 19.166], [7.208, 3.788, 17.961], [0.057, 3.868, 17.901], [7.12, 7.684, 19.646], [3.754, 5.09, 19.662], [5.411, 7.496, 22.917], [7.112, 8.887, 15.774], [2.104, 10.487, 17.507], [5.695, 0.591, 15.162], [7.157, 0.948, 23.277], [3.663, 6.201, 23.289], [7.198, 2.34, 19.452], [10.433, 7.63, 18.866], [7.786, 1.998, 13.987], [3.661, 10.08, 21.801], [7.15, 5.076, 19.657], [3.85, 9.066, 15.805], [7.161, 6.201, 23.295], [5.142, 6.603, 14.593], [8.911, 8.967, 21.527], [0.373, 2.33, 19.156], [8.928, 1.122, 19.116], [5.41, 3.716, 21.523], [0.168, 6.201, 23.298], [1.907, 2.242, 22.909], [2.412, 1.725, 15.031], [5.412, 1.31, 19.18], [7.014, 9.047, 18.153], [8.966, 5.026, 17.798], [0.162, 10.082, 21.803], [0.155, 0.947, 23.278], [8.913, 7.499, 22.923], [0.358, 9.143, 17.461], [7.16, 4.834, 21.82], [8.011, 7.276, 17.422], [3.658, 3.39, 23.338], [0.165, 8.645, 23.337], [9.844, 8.134, 15.881], [8.358, 3.672, 14.365], [5.34, 8.368, 14.984], [8.872, 2.482, 17.631], [1.867, 4.931, 17.933], [3.218, 3.926, 16.031], [7.205, 10.384, 19.688], [8.812, 10.117, 17.633], [2.544, 10.42, 15.176], [0.216, 10.285, 19.481], [0.941, 9.807, 15.379], [8.308, 6.385, 12.949], [7.986, 6.85, 14.61], [7.548, 0.332, 15.742], [5.363, 7.85, 17.657], [2.126, 1.575, 12.348], [5.435, 4.959, 13.671], [3.611, 7.581, 19.461], [0.112, 8.584, 14.195], [9.73, 5.006, 13.645], [5.882, 1.772, 13.992]]}, "run_times": ["melt and quench of 2 cells with the learned potential PET-MAD, 64 runs (165 atoms): 2,270 to 5,485 s each on 4 vCPUs (AMD EPYC, Intel Xeon).", "r²SCAN relaxation, 128 runs (165 atoms): 124 to 843 s each on 16 vCPUs (AMD EPYC, Intel Xeon).", "HSE06 single point, 4 runs (165 atoms): 485 to 1,230 s each on 16 vCPUs (AMD EPYC, Intel Xeon)."]}